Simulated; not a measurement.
{"formula": "Sc3PtIn2", "space_group": "Cmmm", "property": "electric field gradients and quadrupole couplings", "method": {"name": "r²SCAN", "program": "dft", "known_error": "These runs use's own PAW data, which differ from the ground state's."}, "notes": ["The gradients are for atoms at rest. Vzz is the tensor's principal value of largest size. A coupling is the size of eQVzz/h, for the isotope's tabulated quadrupole moment Q (Stone, IAEA, INDC(NDS)-0833, 2021). A site's number counts its element's sites in the structure's order.", "Spin–orbit coupling is left out, which can move the gradients at and beside Pt and In. In our tests it moved some heavy elements' by next to nothing, and Bi's in Bi₂Se₃ by over half.", "We haven't compared a gradient at Pt with measurement, so the known error doesn't cover it."], "values": {"sites": {"Sc1": {"Vzz_1e21_V_per_m2": 1.94, "asymmetry": 0.24, "isotope": "45Sc", "quadrupole_coupling_size_MHz": 10.3, "highest_NQR_line_MHz": 2.19}, "Sc2": {"Vzz_1e21_V_per_m2": 2.54, "asymmetry": 0.45, "isotope": "45Sc", "quadrupole_coupling_size_MHz": 13.5, "highest_NQR_line_MHz": 2.84}, "Pt": {"Vzz_1e21_V_per_m2": -13.5, "asymmetry": 0.64, "Vzz_axis": "along a"}, "In1": {"Vzz_1e21_V_per_m2": -5.46, "asymmetry": 0.69, "isotope": "115In", "quadrupole_coupling_size_MHz": 102, "highest_NQR_line_MHz": 16.3}, "In2": {"Vzz_1e21_V_per_m2": 6.56, "asymmetry": 0.4, "isotope": "115In", "quadrupole_coupling_size_MHz": 122, "highest_NQR_line_MHz": 20.1}, "In3": {"Vzz_1e21_V_per_m2": -4.67, "asymmetry": 0.42, "isotope": "115In", "quadrupole_coupling_size_MHz": 87.2, "highest_NQR_line_MHz": 14.3}}}, "structure": {"cell": {"a": 4.753, "b": 14.69, "c": 7.168}, "sites": [["Sc", "4k", 0, 0, 0.2459], ["Sc", "8n", 0, 0.3263, 0.2172], ["Pt", "4i", 0, 0.1403, 0], ["In", "2b", 0.5, 0, 0], ["In", "2c", 0.5, 0, 0.5], ["In", "4j", 0, 0.1686, 0.5]], "relaxed_in": "r²SCAN", "starting_structure": "a calculated one from the Alexandria database"}, "ground_state": {"method": "r²SCAN", "program": "dft", "energy_above_hull_meV_per_atom": 59, "magnetic_order": "none"}, "notes_on_the_results": {"notes": ["By Löwdin's projections in the DFT code, Pt's d orbitals hold 8.99 electrons, and dxy + dx²−y² − (dxz + dyz)/2 − dz² is +0.03, with z along the axis of Vzz. These counts move charge from anions to cations, so they compare only between sites with like neighbours, and to about 0.03 electron. A positive imbalance makes Vzz more positive, but uneven p orbitals, which aren't counted, often outweigh it.", "The gradient at Pt is what is left of large parts that cancel.", "At Sc1, Sc2, In1, In2 and In3, a coarser mesh of k-points may change the gradient by up to a quarter, or by 0.04 × 10²¹ V/m² where it is small."]}, "run_times": {"this_property": ["r²SCAN single point with electric field gradients (12 atoms, 750 k-points): 2.0 min on 4 vCPUs (Intel Xeon).", "r²SCAN single point with electric field gradients on a coarser k-mesh as a check (12 atoms, 384 k-points): 46 s on 4 vCPUs (Intel Xeon).", "r²SCAN single point (12 atoms, 384 k-points): 17 s on 16 vCPUs (AMD EPYC).", "Together these used 16 vCPU-minutes."]}}